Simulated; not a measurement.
{"series": "Sharp joins of NiSi and TiN", "what_changes": "their faces or their orientation, and with those the strains of the match", "about": "These values are gathered from the members' own records, and the series may have further members that aren't given here. A pair of members is compared in the methods that have both. The methods disagree on it if two put it in opposite orders, each by more than any stated margin, and it's otherwise too close to tell if one is within that margin. Signs are counted likewise. A percentage is null where the mean size is within the margin. Agreement between methods doesn't show that they're right.", "quantities": [{"quantity": "the specific resistance at 300 K, in fΩ m²", "methods_and_checks": ["Landauer transmission at zero bias between perfect leads, by plane-wave DFT, with every method on one structure. The value is 1/G − (1/G₁ + 1/G₂)/2, where G₁ and G₂ are the ballistic conductances of the two leads alone. This method missed its lab check. On sharp joins of 27 pairs of elemental metals, the main method differed from the resistances measured in cold, mostly sputtered multilayers by a factor of 1.8 on average, with 16 too high, and several off by over threefold. A magnet counted by a quarter of the sum of its two spins' resistances. Without the 4 pairs that mix most in those samples the mean factor was 1.6. Where two pairs' measurements differ by over 75%, it ordered them rightly 83% of the time. Through a layer of h-BN it was many orders of magnitude under the one measurement, whose transferred sheet may not have been in clean contact. We found no usable measurement for a conducting liner, a residue or a compound's join."], "members": [{"member": "N-terminated TiN(111) | NiSi(010)", "note": "15:4 cells of TiN:NiSi, with their closest rows of metal or Si atoms 6° apart and strains of up to 3.0%. Other forms, in r²SCAN: 2.51 (0.02 J/m² higher).", "r²SCAN": 2.8, "PBEsol": 2.6, "LAK": 2.9}, {"member": "NiSi(010) | TiN(001)", "note": "5:16 cells of NiSi:TiN, with their closest rows of metal or Si atoms 3° apart and strains of up to 2.4%. Other forms, in r²SCAN: 2.45 (0.02 J/m² higher).", "r²SCAN": 2.44, "PBEsol": 2.31, "LAK": 2.52}, {"member": "Ti-terminated TiN(111) | NiSi(010)", "note": "15:4 cells of TiN:NiSi, with their closest rows of metal or Si atoms 6° apart and strains of up to 3.0%. Other forms, in r²SCAN: 2.18 (0.03 J/m² higher).", "r²SCAN": 2.14, "PBEsol": 2.11, "LAK": 2.15}], "agreement": {"margin": 0.02, "all methods": {"on_each_member's_sign": {"agree": 3, "disagree": 0}, "on_each_pair's_order": {"agree": 3, "disagree": 0}}, "PBEsol against r²SCAN": {"on_each_member's_sign": {"agree": 3, "disagree": 0}, "on_each_pair's_order": {"agree": 3, "disagree": 0}, "mean_difference": -0.12, "mean_absolute_difference_as_percent_of_the_mean_size": 4.9, "mean_absolute_difference_in_changes_between_members_as_percent_of_their_mean_size": 25.8}, "LAK against r²SCAN": {"on_each_member's_sign": {"agree": 3, "disagree": 0}, "on_each_pair's_order": {"agree": 3, "disagree": 0}, "mean_difference": 0.0633, "mean_absolute_difference_as_percent_of_the_mean_size": 2.6, "mean_absolute_difference_in_changes_between_members_as_percent_of_their_mean_size": 13.6}}}, {"quantity": "the work of adhesion (the least, where several interfaces were parted), in J/m²", "methods_and_checks": ["Plane-wave DFT, at 0 K, with the other methods as single points. Works of adhesion missed our lab check, on 12 similar pairs, nearly all with Cu. Clean cells at 0 K differed from the measurements, most of which were made hot, by 99% of their size on average (10 too high)."], "members": [{"member": "N-terminated TiN(111) | NiSi(010)", "note": "15:4 cells of TiN:NiSi, with their closest rows of metal or Si atoms 6° apart and strains of up to 3.0%.", "r²SCAN": 2.45, "PBEsol": 2.88, "RPBE": 1.71}, {"member": "NiSi(010) | TiN(001)", "note": "5:16 cells of NiSi:TiN, with their closest rows of metal or Si atoms 3° apart and strains of up to 2.4%.", "r²SCAN": 1.25, "PBEsol": 1.39, "RPBE": 0.74}, {"member": "Ti-terminated TiN(111) | NiSi(010)", "note": "15:4 cells of TiN:NiSi, with their closest rows of metal or Si atoms 6° apart and strains of up to 3.0%.", "r²SCAN": 4.16, "PBEsol": 4.41, "RPBE": 3.58}], "agreement": {"margin": 0.05, "all methods": {"on_each_member's_sign": {"agree": 3, "disagree": 0}, "on_each_pair's_order": {"agree": 3, "disagree": 0}}, "PBEsol against r²SCAN": {"on_each_member's_sign": {"agree": 3, "disagree": 0}, "on_each_pair's_order": {"agree": 3, "disagree": 0}, "mean_difference": 0.273, "mean_absolute_difference_as_percent_of_the_mean_size": 10.4, "mean_absolute_difference_in_changes_between_members_as_percent_of_their_mean_size": 10.0}, "RPBE against r²SCAN": {"on_each_member's_sign": {"agree": 3, "disagree": 0}, "on_each_pair's_order": {"agree": 3, "disagree": 0}, "mean_difference": -0.61, "mean_absolute_difference_as_percent_of_the_mean_size": 23.3, "mean_absolute_difference_in_changes_between_members_as_percent_of_their_mean_size": 7.9}}}]}